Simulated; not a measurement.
{"formula": "ScTiAu4Ga2", "space_group": "P4/mmm", "property": "plasma frequency and Fermi velocity", "method": {"name": "r²SCAN", "program": "The DFT code and BoltzTraP2 26.3.1", "known_error": "In our tests on 28 metals, its plasma frequencies missed the measured ones by 13% in the median and were mostly too high, most of all in the magnets Fe and FeSn, at 1.7 and 2.6 times the measured."}, "notes": ["BoltzTraP2 interpolated the bands from 356 irreducible k-points. The sums over the Fermi surface are at 300 K, without spin–orbit coupling. The plasma frequency is Drude's, unscreened. All electrons are taken to have one mean free path λ, which isn't calculated. Correlations that make electrons heavier are left out."], "structure": {"cell": {"a": 4.579, "c": 6.527}, "sites": [["Sc", "1a", 0, 0, 0], ["Ti", "1d", 0.5, 0.5, 0.5], ["Au", "4i", 0, 0.5, 0.2592], ["Ga", "1b", 0, 0, 0.5], ["Ga", "1c", 0.5, 0.5, 0]], "relaxed_in": "r²SCAN", "starting_structure": "a calculated one from the Open Quantum Materials Database"}, "values": {"plasma_frequency_eV": 4.8, "rms_fermi_velocity_1e5_m_per_s": 6.94, "resistivity_times_mean_free_path_1e-16_ohm_m2": 15.2, "lowest_plasma_frequency_eV": 4.67, "highest_plasma_frequency_eV": 4.87, "resistivity_times_mean_free_path_along_best_axis_1e-16_ohm_m2": 14.8, "resistivity_times_mean_free_path_along_worst_axis_1e-16_ohm_m2": 16.2}, "ground_state": {"method": "r²SCAN", "program": "dft", "energy_above_hull_meV_per_atom": 82, "magnetic_order": "none"}, "notes_on_the_results": {"notes": ["The plasma frequency is 4.87 eV in the ab plane and 4.67 along c, with a root mean square of 4.80. On their own k-mesh, these sums have 0.31 states per eV and atom at the Fermi level.", "The resistivity times λ is 14.8 × 10⁻¹⁶ Ω m² in the ab plane and 16.2 along c, with a harmonic mean of 15.2."]}, "run_times": {"this_property": ["r²SCAN single point with band energies, 2 runs (8 atoms, 360 k-points): 19 s (bands at 60 k-points) and 26 s (bands at 144 k-points) on 4 vCPUs (AMD EPYC).", "r²SCAN single point with band energies, 3 runs (8 atoms, 360 k-points): from 10 s to 13 s (both of those: bands at 320 k-points) on 16 vCPUs (AMD EPYC), summing to 34 s.", "BoltzTraP2, band interpolation and Boltzmann transport, 3 runs (8 atoms, 5 bands): from 6 s (144 irreducible k-points) to 9 s (356 irreducible k-points) on 4 vCPUs (AMD EPYC), summing to 22 s.", "Together these used 14 vCPU-minutes."]}}